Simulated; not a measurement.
{"formula": "C7H6N4Zn", "space_group": "C2/c", "property": "point defect", "of": {"defect": "H vacancy", "site": ["H", "8f", 0.0128, 0.2358, 0.8813]}, "method": {"name": "r²SCAN+rVV10 supercell at one k-point, searched from several starting structures in PBEsol, corrected for its size, and set against HSE06's band edges", "program": "VASP 6.6.1, with our DFT code for the band edges and the permittivity, and pydefect 0.10.1 for the correction"}, "notes": ["The remaining notes are on the crystal's structure and ground state.", "The gap in r²SCAN+rVV10 is typically 20 to 30% too narrow, by our tests."], "caution": "Some of these results are doubtful; see the notes after them.", "structure": {"cell": {"a": 9.575, "b": 14.187, "c": 7.054, "beta": 118.6}, "sites": [["Zn", "4e", 0, 0.0217, 0.25], ["C", "4e", 0, 0.7179, 0.25], ["C", "8f", 0.1469, 0.3407, 0.8223], ["C", "8f", 0.2166, 0.4009, 0.9999], ["C", "8f", 0.2445, 0.3495, 0.7278], ["N", "8f", 0.1353, 0.0904, 0.1579], ["N", "8f", 0.1538, 0.0582, 0.9901], ["H", "8f", 0.0128, 0.2358, 0.8813], ["H", "8f", 0.1804, 0.4171, 0.12], ["H", "8f", 0.2337, 0.317, 0.5827]], "relaxed_in": "r²SCAN+rVV10", "starting_structure": "a measured one from the Crystallography Open Database"}, "values": {"host_band_gap_eV": 5.19, "stable_charges": [1, 0, -1], "transition_levels": [{"charges": "+1/0", "above_valence_band_eV": 1.16, "below_conduction_band_eV": 4.03}, {"charges": "0/-1", "above_valence_band_eV": 4.23, "below_conduction_band_eV": 0.96}], "formation_energy_with_fermi_level_at_valence_band_top_eV": {"+1": 0.22, "0": 1.38, "-1": 5.61}, "formation_energy_with_fermi_level_in_mid_gap_eV": 1.38, "growth_for_these_energies": {"chemical_potentials_from_elements_at_0_K_eV": {"H": -0.47}, "in_equilibrium_with": ["the phases into which the crystal would decompose, in its place", "elemental C", "solid C₃H₆N₆", "solid Zn(NH₂)₂ from the Materials Project", "solid ZnCN₃H₃ from our own calculations"]}, "opposite_growth": {"chemical_potentials_from_elements_at_0_K_eV": {"H": -0.44}, "in_equilibrium_with": ["the phases into which the crystal would decompose, in its place", "elemental C", "solid C₃H₆N₆", "solid NH₃ from the Materials Project"], "adds_to_formation_energy_eV": 0.02}, "unpaired_electrons": {"+1": 0, "0": 1, "-1": 0}, "capture_of_a_carrier": {"charge_before": 1, "captures": "electron", "zero_phonon_line_eV": 4.03, "relaxation_energy_eV": 0.42, "mean_phonon_energy_meV": 100, "huang_rhys_factor": 4.2, "classical_barrier_to_nonradiative_capture_eV": 7.72, "emission_peak_if_radiative_eV": 3.61, "emission_width_at_300_K_eV": 0.49}}, "ground_state": {"method": "r²SCAN+rVV10", "program": "our DFT code", "energy_above_hull_meV_per_atom": 208, "magnetic_order": "none"}, "notes_on_the_results": {"notes": ["Charges from +3 to −1 were calculated, in a supercell of 72 atoms whose images lie 9.5 Å apart. There, at one mean-value k-point, away from Γ, VASP relaxed ten defect structures with PBEsol, and then, with r²SCAN+rVV10, the best at each charge that the defect held. A relaxation stops, often at its first step in the second functional, once it is predicted to gain under 4 meV more in the first or 8 meV in the second, and that gain is counted. One that runs out of steps may have up to 50 meV left. The size correction (after Kumagai and Oba) uses a static permittivity of 2.8 to 3.2 by axis. Of three sites it is on the one that is lowest at a charge of +1, by 2.68 and 2.80 eV in PBEsol. Its other charges were started only there, and on another site its levels may differ.", "Aligned by the mean electrostatic potential, HSE06's valence-band top lies 0.42 eV below r²SCAN+rVV10's, and its conduction-band bottom 0.42 eV above r²SCAN+rVV10's, whose gap is 4.35 eV with the supercell's settings. Unless it is said below, a deep level stays put while those edges move, so its depth changes by that edge's shift.", "At a charge of +1, one H atom nearby moves 1.4 Å away from the site, and then has 1 C at 1.09 Å, while 2 other H atoms move 1.0 to 1.3 Å. At a charge of 0, with one unpaired electron and 47% of the atoms' spin on one C, one H atom nearby moves 1.2 Å, and then has 1 C at 1.08 Å, while 3 other H atoms move 0.6 to 1.1 Å. At a charge of −1, one H atom nearby moves 1.0 Å away from the site, and then has 1 C at 1.09 Å, while 4 other H atoms move 0.7 to 0.9 Å.", "By these energies the crystal can't form from H₂ and N₂ at 1000 K and 1 bar (−0.71 eV for H and −1.03 eV for N), so, of the growths that its competing phases allow, the one that needs the least of those gases is taken, whether or not it is the best. These energies put the crystal 208 meV per atom above its competing phases of other formulas, so it is taken as level with them, which narrows the chemical potentials' range or fixes them.", "At a charge of +1 the defect can capture an electron from the conduction-band bottom, which frees 4.03 eV. The atoms then move, by 1.4 amu^½ Å in mass-weighted distance, and give 0.42 eV to phonons, so the emission peaks at 3.61 eV. Of that relaxation, 0.11 eV is the correction for the cell's size, mostly for the ions' polarisation beyond it. The motion and its forces are only those within the cell. By the forces that set off that motion, the phonons' mean energy is 100 meV, and so the Huang–Rhys factor is 4.2. That makes the band 0.48 eV wide at half its height in the cold, and 0.49 eV at 300 K. The two states' parabolas cross 7.7 eV up, which is the classical barrier to capture without light. Any error in HSE06's gap passes into these energies. Stiff modes rule the phonons' mean energy, so the Huang–Rhys factor is a lower bound. In our tests in GaN, this method's emission peaks were 0.15 to 0.9 eV too low.", "No growth is in equilibrium with so unstable a crystal. Its own atoms' chemical potentials are on average 0.21 eV higher than those that are used, and one element's may be many times that, which would shift the formation energies, but not the levels.", "Only the nearest neighbours are listed, so longer bonds may be left out. HSE06 often makes so wide a gap too narrow, by a few tenths of an eV or, in the widest, by over 2 eV, so levels may lie further from one edge or both than is given, and one just inside the true gap may be missed. The edges' error also passes into the formation energies of charged states, and of those with a shallow or localised carrier."], "on_the_method": {"known_error": "This sort of defect wasn't checked systematically, but donors' levels deeper than 0.1 eV were 0.4 eV from measured ones on average, and anion vacancies' 0.6 eV; formation energies were 0.5 eV off for Schottky and Frenkel pairs, nearly all in halides, and a like calculation of neutral oxygen vacancies was 0.8 eV off."}}, "run_times": {"this_property": ["Our DFT code, r²SCAN single point (36 atoms, 24 k-points): 14 s on 4 vCPUs (AMD EPYC).", "Our DFT code, r²SCAN single point (36 atoms, 96 k-points): 9 s on 16 vCPUs (AMD EPYC).", "Our DFT code, r²SCAN single point with band energies, 2 runs (36 atoms, 24 k-points): 8 s (bands at 28 k-points) and 24 s (bands at 66 k-points) on 16 vCPUs.", "Our DFT code, HSE06 single point with band energies (36 atoms, 16 k-points, bands at 1 k-point): 1.8 min on 16 vCPUs (Intel Xeon).", "Our DFT code, r²SCAN single point with band energies (36 atoms, 54 k-points, bands at 4 k-points): 10 s on 16 vCPUs (Intel Xeon).", "Our DFT code, r²SCAN DFPT Γ-point phonons, permittivity and Born charges with their ground state (36 atoms, 24 k-points, further k-points of its own for the field's response): 1.8 min on 16 vCPUs (Intel Xeon).", "pydefect, finite-size charge corrections, 10 runs: 2 to 3 s each on 4 vCPUs, summing to 25 s.", "Its runs, timed or not, include those on the perfect crystal, and any on an element, but not those behind its hull of competing phases."]}}